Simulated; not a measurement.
{"defect": "Al in place of N", "place": "2.0 Å from the electrode's outer plane at interface 1", "stack": "amorphous SiO₂ between TiN(001) electrodes with 1.7 more O per nm²", "series": ["The electrode's outermost N site at interface 1, in a stack of amorphous SiO₂ between TiN(001) electrodes with 1.7 more O per nm², by what takes it", "Al in place of N, in a stack of amorphous SiO₂ between TiN(001) electrodes with 1.7 more O per nm², by its depth"], "model": "The clean cell has 266 atoms and an area of 116 Å², with sides of 10.8 and 10.8 Å. It repeats the electrode and the oxide with no vacuum, so it's a shorted capacitor with two interfaces, whose outer planes of metal are 20.8 Å apart. The electrode is 5 atomic planes of rock-salt TiN(001). It has r²SCAN's lattice. The oxide has 2 O atoms beyond its formula for each interface. The learned potential PET-MAD melted the oxide and cooled it over 19 ps to its bulk's density, with springs that kept the electrode whole, the silica fully bonded and the layers from mixing. r²SCAN took the lowest of 2 such stacks, tried 14 local disturbances on it (none of the last round lowered it by over 0.06 eV), and relaxed its atoms and period. It is one model, and a real interface has many structures. A barrier comes from a straight line through the oxide's inner potentials, extended towards the metal, though in a glass they can bend. ", "method": "Plane-wave PAW DFT, with waves that fade out about a cutoff of 510 eV and end at 561, a shifted 2×2×1 k-mesh and 0.2 eV of Gaussian smearing, extrapolated to none. The meta-GGA r²SCAN relaxed all the atoms. The screened hybrid HSE06, the meta-GGA LAK and the GGA PBEsol are single points on its structures. Each functional's last run had a search for lower electronic states, and a free spin unless a note says otherwise. A hybrid gives the oxide the widest gap of these, and is the least suited to the metal. The learned potential PET-MAD relaxed 25 starts at this site. r²SCAN relaxed 3 of the resulting forms. Before r²SCAN's lowest form was chosen, another learned potential relaxed 64 distortions of the best so far, which gave no new form to try. The lattice is the clean stack's. Every formation energy includes r²SCAN's step to a 4×4×1 mesh, which is +0.03 eV. The oxide's band edges are its bulk's in the same functional, lined up by the potential at its inner atoms. A glass's lie in the tails of its bands. The cell is neutral, so any charge on the defect comes from the electrodes, whose Fermi level sets it. Every value is for this cell's 8.6 × 10¹³ defects per cm², with no correction to a lone defect. Inside the oxide that density favours smaller charges, lowers a positive defect's levels and raises a negative one's. No value has vibrations or temperature.", "known_errors": "Against 10 measured barriers for electrons, in stacks with stoichiometric interfaces, HSE06 was 1.34 eV off on average (42% of their size), mostly too low. That failed our check, as it did no better between like cases than predicting no change. Against 8 measured barriers for electrons, in stacks with oxidised interfaces, HSE06 was 0.80 eV off on average (25% of their size), mostly too low. That failed our check, as it did no better between like cases than predicting no change. A defect's shift of the barrier had the measured sign in 9 of 9 cases in HSE06, as a median over sites, though 7 of those medians were under 0.1 eV. No formation energy or size of a shift was checked. Where this model's barriers differ from a real gate's, a defect inside the oxide can take another charge there, and its energy differs by about its charge times that. In r²SCAN, doubling the cell's area (at one k-point) lowered the formation energies of charged defects inside the oxide by 0.07 to 0.21 eV in HfO₂ (four cases, averaging 3.5% of their mean size) and by 0.4 to 0.5 eV in SiO₂ (three, 23%). It moved two in amorphous Al₂O₃ by −0.1 and +0.7 eV, the second of which had rebuilt the small cell's glass, and two at an interface by up to 0.06 eV. A harder search, from other random starts, agreed within 0.02 eV in 22 of 23 sampled cases, and lowered one O vacancy in a glass by 1.4 eV (23%). Both used only PET-MAD. Further starts from another learned potential lowered 5 of 50 cases by over 0.1 eV, by a median of 0.4 eV (19%) and up to 4.8, and the method says whether this case had those. No search annealed, so a lower form can still be missed, above all in a glass.", "conventions": "A formation energy exchanges atoms with fcc Al and N₂ molecules. A solid element has its r²SCAN structure and no spin, and a hybrid's energy for a metal is a doubtful zero. Edges and peaks count from the Fermi level, and the near atoms' places from the defect, with z rising through the oxide from interface 1 to 2. The barrier runs from the Fermi level to the oxide's conduction edge. The bands' shift fades towards a far electrode because the two are shorted. The barrier's shift follows that of the bands back to the nearer interface, and a positive one raises the electrode's effective work function. A peak is one in the density of Kohn–Sham states on the oxide's atoms near the defect, between −5 and +2.8 eV, and isn't a charge transition level. An orbital of both spins that lay wholly on those atoms would count as two states.", "the_site_in_the_clean_stack_in_r²SCAN": [{"atom": "N113", "bonds_angstrom": ["Ti 2.10", "Ti 2.13", "Ti 2.13", "Ti 2.14", "Ti 2.16"], "bader_charge": -1.71}], "electron_barrier_of_the_clean_interface_eV": {"HSE06": 2.65, "LAK": 2.2, "r²SCAN": 2.47, "PBEsol": 2.19}, "agreement_of_the_functionals": {"formation_energy": "the same sign in all, with a spread of 0.53 eV, or 21% of its mean size", "shift_of_the_barrier": "the same sign in all, with a spread of 0.04 eV, or 13% of its mean size"}, "relaxed_structure": {"r²SCAN": {"bonds_angstrom": {"Al267": {"O208": 1.79, "O263": 1.82, "Ti125": 2.99}}, "largest_move_of_a_host_atom_angstrom": {"within 5 Å": 0.48, "beyond": 0.1}, "near_atoms_angstrom": {"Al267": [0.0, 0.0, 0.0], "O208": [1.7, 0.22, 0.53], "O263": [-0.43, 1.76, 0.2], "Ti118": [-0.36, 1.93, -2.02], "Ti125": [-2.04, -0.74, -2.05], "Ti117": [2.34, 0.18, -1.98], "Si160": [-0.1, 2.69, 1.49], "Si239": [2.56, -0.27, 1.82], "Ti124": [0.49, -2.54, -2.02], "O255": [0.04, 1.75, 2.81], "N114": [-2.37, 1.34, -1.95], "N107": [1.77, 2.14, -1.96], "N112": [2.52, -2.03, -1.41], "O142": [2.63, -1.89, 1.58], "N121": [-1.52, -2.8, -1.98], "O224": [1.89, 0.03, 3.27], "Si259": [3.16, -2.41, 0.14]}}}, "other_minima_without_the_electronic_search": {"r²SCAN": [{"eV_higher": 1.12, "bonded_to": "four N and one O"}]}, "electrons": {"HSE06": {"oxide_edges_nearest_the_defect_in_the_clean_stack_eV": {"valence": -4.82, "conduction": 2.65}, "those_edges_as_the_layer_of_defects_shifts_them_eV": {"valence": -5.03, "conduction": 2.44}, "peaks_that_it_adds_in_that_gap": [{"eV": -3.24, "state": "filled", "states_on_the_near_atoms": 0.7, "mostly_on": ["Al267"]}, {"eV": 2.2, "state": "empty", "states_on_the_near_atoms": 0.4, "mostly_on": ["Al267"]}], "bader_charges": {"Al267": 0.92, "O208": -1.7, "O263": -1.69, "Ti125": 1.7}, "their_changes_from_the_clean_stack": {"O208": -0.21, "O263": -0.2, "Ti125": -0.2}, "spin_on_the_near_atoms_muB": 0.0, "shift_of_the_oxide's_bands_eV_by_distance_from_that_interface": {"4 Å": -0.21, "9 Å": -0.2, "12 Å": -0.16, "14 Å": -0.11, "17 Å": -0.05}}, "LAK": {"oxide_edges_nearest_the_defect_in_the_clean_stack_eV": {"valence": -4.02, "conduction": 2.2}, "those_edges_as_the_layer_of_defects_shifts_them_eV": {"valence": -4.21, "conduction": 2.01}, "peaks_that_it_adds_in_that_gap": [{"eV": -2.89, "state": "filled", "states_on_the_near_atoms": 0.6, "mostly_on": ["Al267"]}], "bader_charges": {"Al267": 0.82, "O208": -1.71, "O263": -1.7, "Ti125": 1.74}, "their_changes_from_the_clean_stack": {"O208": -0.21, "O263": -0.2, "Ti125": -0.18}, "spin_on_the_near_atoms_muB": 0.0, "shift_of_the_oxide's_bands_eV_by_distance_from_that_interface": {"4 Å": -0.19, "9 Å": -0.18, "12 Å": -0.14, "14 Å": -0.09, "17 Å": -0.04}}, "r²SCAN": {"oxide_edges_nearest_the_defect_in_the_clean_stack_eV": {"valence": -3.89, "conduction": 2.47}, "those_edges_as_the_layer_of_defects_shifts_them_eV": {"valence": -4.09, "conduction": 2.27}, "peaks_that_it_adds_in_that_gap": [{"eV": -2.72, "state": "filled", "states_on_the_near_atoms": 0.6, "mostly_on": ["Al267"]}], "bader_charges": {"Al267": 0.9, "O208": -1.7, "O263": -1.69, "Ti125": 1.66}, "their_changes_from_the_clean_stack": {"O208": -0.23, "O263": -0.21, "Ti125": -0.19}, "spin_on_the_near_atoms_muB": 0.0, "shift_of_the_oxide's_bands_eV_by_distance_from_that_interface": {"4 Å": -0.2, "9 Å": -0.19, "12 Å": -0.15, "14 Å": -0.1, "17 Å": -0.04}}, "PBEsol": {"oxide_edges_nearest_the_defect_in_the_clean_stack_eV": {"valence": -3.44, "conduction": 2.19}, "those_edges_as_the_layer_of_defects_shifts_them_eV": {"valence": -3.63, "conduction": 2.0}, "peaks_that_it_adds_in_that_gap": [{"eV": -2.43, "state": "filled", "states_on_the_near_atoms": 0.6, "mostly_on": ["Al267", "O208"]}], "bader_charges": {"Al267": 0.96, "O208": -1.66, "O263": -1.65, "Ti125": 1.55}, "their_changes_from_the_clean_stack": {"O208": -0.24, "O263": -0.23, "Ti125": -0.2}, "spin_on_the_near_atoms_muB": 0.0, "shift_of_the_oxide's_bands_eV_by_distance_from_that_interface": {"4 Å": -0.19, "9 Å": -0.18, "12 Å": -0.14, "14 Å": -0.09, "17 Å": -0.04}}}, "run_times": ["search of the defect's forms with the learned potential PET-MAD (266 atoms): 349 s on 16 vCPUs (AMD EPYC).", "relaxation with r²SCAN, 4 runs (266 atoms): 79 to 553 s each on 16 vCPUs (AMD EPYC, Intel Xeon, Intel Xeon 6975P-C).", "single point with r²SCAN, 4 runs (266 atoms): 369 to 1,619 s each on 16 vCPUs (AMD EPYC).", "relaxations with a learned potential, and not DFT (266 atoms): 12 s on one shared H100.", "single point with HSE06 (266 atoms): 231 s on one H200.", "run in the DFT code that needed a larger machine (266 atoms): 4,668 s on 32 vCPUs (Intel Xeon).", "single point with HSE06 (266 atoms): 239 s on one H100.", "single point with LAK (266 atoms): 733 s on 16 vCPUs (AMD EPYC).", "run in the DFT code that needed a larger machine (266 atoms): 2,250 s on 16 vCPUs (Intel Xeon 6975P-C).", "single point with LAK (266 atoms): 50 s on one H100.", "single point with PBEsol, 2 runs (266 atoms): 420 to 2,429 s each on 16 vCPUs (AMD EPYC, Intel Xeon)."]}